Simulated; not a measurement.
{"formula": "Na2MoReO6", "space_group": "P2_1/c", "property": "refractive index and optical absorption", "method": {"name": "r²SCAN+U by independent particles, moved to HSE06's gap, without excitons, local fields, phonons or spin–orbit coupling", "program": "dft", "known_error": "We have no test on magnets, and in our tests on 54 other crystals with direct gaps over 1.2 eV, it missed the refractive index measured below the gap by 3% on average."}, "notes": ["In a magnet one shift for all transitions is crude, and those within an ion's own shell, which colour many such crystals, are missing. Its magnetic order, with its orbitals, has less symmetry than the given structure, and so adds to any difference between polarisations. Domains, or warmth, would average that part out. If p, d or f levels of Re form a band edge, spin–orbit coupling mixes them, which can brighten a weak or forbidden transition, though not one that parity forbids, and can shrink the spread between polarisations.", "Spin–orbit coupling, which is left out, may change the gap and this spectrum.", "The onsets share the error of HSE06's gap. In our one test on a magnet of a 4d or 5d metal HSE06's gap was about 2 eV wider than the measured one, and in 44 magnetic insulators of 3d metals it missed by 0.7 eV on average.", "The remaining notes are on the crystal's structure and ground state.", "The gap in r²SCAN+U may be too narrow, but a U on Mo or W can also open a gap in a crystal that is really a metal.", "r²SCAN+U can choose the wrong magnetic order, or give one to a crystal that really has none."], "caution": "Some of these results are doubtful; see the notes after them.", "values": {"refractive_index_at_long_wavelengths": 4.55, "electronic_permittivity": 20.7, "refractive_index_at_589_nm": 0.5, "refractive_index_at_589_nm_by_polarisation": {"along b": 0.53, "along a": 0.55, "perpendicular to the ab plane": 0.43}, "birefringence_at_long_wavelengths": 0.75, "birefringence_at_589_nm": 0.121, "abbe_number": null, "onset_of_direct_absorption_at_1_per_μm_eV": 0.64, "onset_above_band_gap_eV": 0.16, "onset_of_direct_absorption_at_10_per_μm_eV": 0.69, "direct_absorption_at_589_nm_per_μm": 30, "efficiency_of_an_ideal_solar_cell_0.5_μm_thick_by_direct_absorption_percent": 12.7}, "structure": {"cell": {"a": 5.42, "b": 5.47, "c": 9.416, "beta": 125.13}, "sites": [["Na", "4e", 0.2548, 0.0252, 0.75], ["Mo", "2a", 0, 0, 0], ["Re", "2d", 0.5, 0, 0.5], ["O", "4e", 0.1966, 0.0111, 0.2599], ["O", "4e", 0.257, 0.7066, 0.0315], ["O", "4e", 0.3278, 0.2256, 0.0328]], "relaxed_in": "r²SCAN+U (U = 2.7 eV on Mo)", "starting_structure": "a calculated one from the Open Quantum Materials Database"}, "ground_state": {"method": "r²SCAN+U", "program": "dft", "energy_above_hull_meV_per_atom": 4, "magnetic_order": "antiferromagnetic"}, "notes_on_the_results": {"notes": ["Every transition is moved down by 0.08 eV, which makes the least direct gap 0.64 eV, as in HSE06. The band gap in HSE06 is 0.49 eV, and without phonons nothing is absorbed between the two.", "The transition across r²SCAN+U's least direct gap is weak: its Kane energy 2|p|²/m is 0.21 eV, as a mean over polarisations. No transition at that point up to 3.0 eV higher has a mean Kane energy of 1 eV. But absorption is strong just above that gap, so the transition across the least direct gap doesn't describe the edge.", "Some polarisation reaches 1 per μm at 0.64 eV, and at 0.77 eV all of them do, a spread of 0.12 eV. The first polarisation lies perpendicular to the ab plane and the last along b, 90° apart.", "Up to 8 eV, the mean ε₂, smoothed by 0.1 eV, has peaks of 32 at 1.2 eV, 9.9 at 3.8 eV and 3.7 at 6.1 eV.", "Light of 589 nm lies above the direct gap, so the index there is the real part of a complex one, which we haven't tested and which can change fast with the wavelength. The mean index rises by 0.4585 from 656 to 486 nm, for an Abbe number of -1.1, which doesn't count, since the crystal absorbs at or near those wavelengths.", "Sunlight (AM1.5G) offers 66.8 mA/cm² above the band gap of 0.49 eV, of which a film 500 nm thick on a mirror, with no reflection at its front, absorbs 60.5 by direct transitions. With only the radiative loss of a perfect absorber with that gap, a film's efficiency would be 12.7%.", "Where absorption is strong near so narrow a direct gap, a small error in that gap changes the index greatly, even at long wavelengths. So the index, the permittivity and any birefringence may be far off.", "HSE06 can hold up moments and open a false gap in a compound of a 4d or 5d metal that is really a metal, as many ruthenates and molybdates are.", "The remaining notes are on the crystal's structure and ground state.", "In its magnetic order, a distortion shifts atoms by up to 0.01 Å, which is averaged out in the structure that is given.", "The ground state's band edges weren't searched for again with spin–orbit coupling, so its gap with that may be too wide."]}, "run_times": {"this_property": ["HSE06 single point with band energies (40 atoms, 3×3×3 k-mesh, bands at 17 k-points, spin-polarised): 6.2 min on 32 vCPUs (Intel Xeon).", "PBEsol+U single point (40 atoms, 8 k-points, spin-polarised): 43 s on 4 vCPUs (Intel Xeon).", "HSE06 single point (40 atoms, 3×3×3 k-mesh, spin-polarised): 5.1 min on 32 vCPUs (Intel Xeon).", "r²SCAN+U single point with independent-particle optics (40 atoms, 100 k-points, 311 bands, k·p interpolation between the k-points, spin-polarised): 13 min on 16 vCPUs (Intel Xeon).", "r²SCAN+U single point with independent-particle optics (40 atoms, 100 k-points, 1 k-point for the optics, 90 empty bands, spin-polarised): 8.3 min on 16 vCPUs (Intel Xeon).", "Together these used 12 vCPU-hours."]}}